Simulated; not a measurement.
{"formula": "MgZr2", "space_group": "R-3m", "property": "surface energy and work function", "of": {"face": "(1 0 -1 1)", "termination": "Zr, with Mg at 0.61 Å beneath it as cut"}, "method": {"name": "r²SCAN on a slab", "program": "dft", "known_error": "In our r²SCAN tests, work functions were 0.2 eV too low on average and up to 0.7 (37 faces of 16 crystals), and five elements' mean surface energies within 21% of measurement; compounds' are untested."}, "notes": ["The surface stress is rough: in our test on one face of a metal, it went from 0.8 to 1.9 N/m with the mesh and the thickness.", "The cut breaks 19.7 Zr–Zr (3.08 to 3.24 Å), 7.9 Mg–Mg (3.24 Å) and 7.9 Mg–Zr (3.25 Å) bonds per nm², for the two new faces together.", "The slab is bare and stoichiometric. A learned potential (PET-OMat) chose its cut and starting positions, from which r²SCAN relaxed it. A reconstruction may have been missed, and no other thickness was tried.", "The remaining notes are on the crystal's structure and ground state.", "A real form can lie above another if it is made at high pressure or temperature. DFT can also misrank two forms, as r²SCAN puts rutile above anatase, and hcp Co above bcc."], "caution": "The crystal's structure or ground state is in some doubt; see the notes after the results.", "structure": {"cell": {"a": 3.237, "c": 23.326}, "sites": [["Mg", "3a", 0, 0, 0], ["Zr", "6c", 0, 0, 0.2193]], "relaxed_in": "r²SCAN", "starting_structure": "a calculated one from the Materials Project", "slab": {"atoms": 18, "thickness_A": 16.7, "surface_cell": {"a": 3.24, "b": 8.0, "gamma": 101.7}}}, "values": {"surface_energy_J_per_m2": 1.45, "work_function_eV": 3.76, "tensile_surface_stress_averaged_over_directions_N_per_m": 0.7, "outer_atoms_move_out_from_slab_middle_A": {"Zr": -0.27}}, "ground_state": {"method": "r²SCAN", "program": "dft", "energy_above_hull_meV_per_atom": 57, "magnetic_order": "none"}, "notes_on_the_results": {"notes": ["The remaining notes are on the crystal's structure and ground state.", "Another structure of this formula, one built by analogy in space group I4/mmm, lies 44 meV per atom below the crystal."]}, "run_times": {"this_property": ["The learned potential PET-OMat, first guess at the structure, which DFT may not use (3 atoms): 10 s on 4 vCPUs (AMD EPYC).", "The learned potential PET-OMat, screening and relaxations of candidate slabs, 3 runs (at most 112 atoms): from 24 s (1 face) to 87 s (13 faces) on 16 vCPUs (AMD EPYC), summing to 2.4 min.", "r²SCAN relaxation in a fixed cell, 5 runs (cell with vacuum): from 17 s (6 atoms, 144 k-points, 6 steps) to 69 s (36 atoms, 36 k-points, 6 steps) on 16 vCPUs (AMD EPYC), summing to 2.7 min.", "r²SCAN single point, 4 runs: from 26 s (6 atoms, 289 k-points, cell with vacuum) to 69 s (6 atoms, 1,632 k-points) on 4 vCPUs (AMD EPYC), summing to 2.8 min.", "r²SCAN single point, 5 runs: from 12 s (12 atoms, 170 k-points, cell with vacuum) to 52 s (36 atoms, 68 k-points, cell with vacuum) on 16 vCPUs (AMD EPYC), summing to 2.3 min.", "r²SCAN single point (3 atoms, 2,601 k-points): 12 s on 4 vCPUs (AMD EPYC 9R45).", "Together these used 2.2 vCPU-hours.", "These runs were for 5 cuts of its faces together."]}}